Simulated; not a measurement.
{"formula": "TlTiVCl6", "space_group": "C2/c", "property": "orbital make-up of the electronic states", "method": {"name": "r²SCAN+U+rVV10 (U = 1.4 eV on Ti and 1 eV on V), with Löwdin's projections of the states", "program": "our DFT code", "known_error": "In our tests on eleven compounds of Cr to Ni, VASP's U, which acts on other orbitals than our DFT code's, gave the d states 1 to 9 points more of the valence edge, in one made the lowest empty state another band's, and moved the d states' centre up by up to 0.4 eV and the anion's p down by up to 0.6 in the five where those were compared, while another choice of orbitals often changes a share by 10 to 60% of itself."}, "notes": ["Our DFT code projects the states on free atoms' orbitals, made orthogonal by Löwdin's method, and our own script averages over energy, so counts and shares are approximate.", "A shell's centre is the mean energy of the middle 80% of its filled states, over all its element's atoms, and its marks are the means around their 10% and 90% points. Its count includes its share of the bonds, so a formally empty shell has one too.", "Energies are from the valence-band top, and states are counted down to −17 eV. A shell may have gaps between its marks, so its centre is a mean and needn't be a level. Weight in a distant band can pull a mark far out, and the centre too.", "The U lowers the filled states of the shell that it acts on and raises the empty ones, so these figures depend on its size.", "The shares of the highest filled and the lowest empty state are means over any states that are degenerate with them. Those within 0.3 eV can differ, since a flatter band nearby can outweigh that state.", "The rest of the states lies in shells that aren't named, such as most elements' outer s, or in no orbital, as between the atoms. Most metals' empty p shells aren't projected on, so their neighbours' counts and shares take in part of that weight.", "These states are calculated without spin–orbit coupling, which would split Tl 6p.", "The remaining notes are on the crystal's structure and ground state.", "The crystal's structure is within 0.1 Å of space group P-31c.", "In our tests on five chlorides and bromides, the gap in r²SCAN with a U was up to 1.5 eV too narrow.", "r²SCAN+U+rVV10 can choose the wrong magnetic order, or give one to a crystal that really has none.", "With a U, an order of the d orbitals can distort a crystal far more than it really does."], "caution": "The crystal's structure or ground state is in some doubt; see the notes after the results.", "values": {"filled_shells": {"Tl 6s": {"electrons_per_atom": 2.0, "centre_eV": -4.28, "lower_mark_eV": -6.0, "upper_mark_eV": -2.0}, "Tl 6p": {"electrons_per_atom": 0.7, "centre_eV": null, "lower_mark_eV": null, "upper_mark_eV": -2.8}, "Ti 3d": {"electrons_per_atom": 2.4, "centre_eV": -3.01, "lower_mark_eV": null, "upper_mark_eV": -0.6}, "V 3d": {"electrons_per_atom": 3.6, "centre_eV": -0.9, "lower_mark_eV": -4.4, "upper_mark_eV": 0.0}, "Cl 3p": {"electrons_per_atom": 5.5, "centre_eV": -3.73, "lower_mark_eV": -5.1, "upper_mark_eV": -2.5}}, "shares_within_0.3_eV_of_the_valence_band_top_percent": {"V 3d": 85, "Cl 3p": 11, "Ti 3d": 2, "Tl 6p": 1, "the rest": 1}, "shares_within_0.3_eV_of_the_conduction_band_bottom_percent": {"Ti 3d": 86, "Cl 3p": 10, "Tl 6p": 2, "V 3d": 1, "the rest": 2}, "shares_of_the_highest_filled_state_percent": {"V 3d": 79, "Cl 3p": 15, "Ti 3d": 4, "Tl 6s": 1, "the rest": 1}, "shares_of_the_lowest_empty_state_percent": {"Ti 3d": 84, "Cl 3p": 9, "Tl 6p": 3, "V 3d": 1, "the rest": 2}}, "structure": {"cell": {"a": 6.391, "b": 11.062, "c": 13.928, "beta": 90.04}, "sites": [["Tl", "4a", 0, 0, 0], ["Ti", "4e", 0, 0.3342, 0.25], ["V", "4e", 0, 0.6686, 0.25], ["Cl", "8f", 0.1322, 0.4985, 0.35], ["Cl", "8f", 0.1786, 0.1865, 0.3497], ["Cl", "8f", 0.188, 0.1831, 0.8517]], "relaxed_in": "r²SCAN+U+rVV10 (U = 1.4 eV on Ti and 1 eV on V)", "starting_structure": "a calculated one from the Alexandria database"}, "ground_state": {"method": "r²SCAN+U+rVV10", "program": "our DFT code", "energy_above_hull_meV_per_atom": 28, "magnetic_order": "antiferromagnetic"}, "notes_on_the_results": {"notes": ["Part of Tl 6p lies far down, among the s bands, which pull its lower mark down to −16.0 eV, and can pull its centre too, which comes out at −6.85 eV, so neither is given as a value.", "Part of Ti 3d lies far down, among the s bands, which pull its lower mark down to −7.8 eV, so that isn't given as a value.", "The remaining notes are on the crystal's structure and ground state.", "The crystal's relaxation began in space group P-31c with 18 atoms in the primitive cell, and didn't keep that symmetry.", "The electrons with a U may settle in several states, and this is the lowest that a search found in this cell."]}, "run_times": {"this_property": ["Our DFT code, r²SCAN+U+rVV10 single point with density of states (36 atoms, 36 k-points, 180-point k-mesh for the density of states, spin-polarised): 7.0 min on 16 vCPUs (Intel Xeon)."]}}